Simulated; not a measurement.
{"film": "CuAl", "face": "η₂-CuAl(001)", "precursor": "Cu(P(CH3)3)(acac)", "co_reactants": ["Al(C2H5)3"], "abbreviations": {"Hacac": "acetylacetone (enol), C5H8O2", "acac": "acetylacetonate, C5H7O2"}, "about": "A calculated cycle of thermal atomic layer deposition (ALD), in growth on one face of the film itself, so it says nothing of nucleation on another material. Its values are calculated, and use a measurement only where they say so. The precursor and the process may never have been tried, and volatility wasn't calculated. * marks an adsorbed species, (g) a gas and (s) a solid. Formulas show which atoms are joined, and no multiple bonds.", "caveat": "In rev-vdW-DF2's tests of this slab with Cl, CO and an adatom, a finer k-mesh than the energies' moved an energy of adsorption by up to 0.02 eV (1.6%), a wider cell (where the site was the same) by 0.01 eV (1.1%), and more held layers by 0.05 eV (3.6%), where the percentages are of those energies' mean size. The film is taken to be this form of the crystal, though it may grow in another, or be amorphous.", "series": ["Thermal ALD on η₂-CuAl(001) with Al(C2H5)3, in which the metal's precursor changes", "Thermal ALD on η₂-CuAl(001) from Cu(P(CH3)3)(acac), in which the co-reactant changes", "Thermal ALD from Cu(P(CH3)3)(acac) and Al(C2H5)3, in which the film or its face changes"], "conditions": "Cu(P(CH3)3)(acac) at 10 Pa for 2 s, then Al(C2H5)3 at 100 Pa for 10 s, each followed by 5 s in vacuum. Single Al(C2H5)3 units are in equilibrium with larger molecules, which are taken to land as such units with no barrier.", "method": {"slab": "The slab was cut from the crystal at rev-vdW-DF2's lattice (a = 12.064, b = 4.085, c = 6.914 Å), and is 11.3 Å thick, with its lowest 70% of atoms held and Al and Cu outermost. That cell is monoclinic, with β = 124.9°. In rev-vdW-DF2 it had the lowest surface energy of 43 endings of 6 low-index faces that aren't polar, each in its smallest cell, at chemical potentials midway between those of the film's equilibria with its two neighbouring solids.", "dft": "Plane-wave PAW DFT in our DFT code. Each adsorbed fragment and each step was calculated alone on a slab about 11 to 14 Å wide. Learned potentials proposed poses and paths, and rev-vdW-DF2 gave the structures and the adsorbates' harmonic vibrations. r²SCAN+rVV10, optB88-vdW and RPBE are single points on those. optB88-vdW is close kin to rev-vdW-DF2, so their agreement shows little. RPBE has no dispersion, and can leave a molecule unbound on those structures, which acts as a false barrier to its landing, so its kinetics means little for bulky precursors.", "network": "The steps were listed by rule: the loss of each ligand, the scissions of small fragments, chosen transfers of H and of ligands, and the ways to volatile products. A step outside that list may be faster. A metal complex or silane that any of our cycles doses is taken only in the pose in which it lands, even where a step makes it on the face. Some have a form that is lower by 0.2 to about 2 eV, so such a step can be far too slow. A larger ligand breaks down only by the one or two routes that a rough search with the learned potential PET-MAD found easiest, and takes H in one order. That choice matters: for one Ru precursor, adding other cycles' carbon fragments cut the growth 7 to 600 times, and the precursor's own deposition thousands of times. The co-reactant by itself runs on all this cycle's steps, which depend on the precursor's ligands, so its own deposit, and whether growth counts as self-limited, can differ greatly between cycles on one face.", "rates": "Harmonic transition-state theory, on the adsorbates' own modes less a saddle's lowest, with those under 50 cm⁻¹ raised to that, and ideal gases with their full entropy. There's no tunnelling, and equivalent paths count once. Diffusion and a molecule's landing in its adsorbed state are assumed to have no barrier. An atom joins or leaves a solid, with no barrier, as a bare adatom. On a flat face a lone one usually lies well above the solid, so the last ligand may leave more easily at a real step or island. A metal atom can also do so with one of the face's O, as at a kink, and in a further run with one halogen. Either can give etching, which may or may not be real. Where DFT's layers of a compound film's own elements, or of Al or Zn, gather into islands, atoms also pass straight between those and the solids, which can speed etching as well as growth, though a step's values are a lone adatom's. Other atoms first have to leave theirs.", "simulation": "Our own mean-field rate equations, with 15 sites a nm² and nothing fitted to measurements, ran from the clean face for up to 100 cycles. Residues can go on building up for thousands, so even a growth that isn't marked as still changing may later fall, or stop. By-products never return, one with a metal, Si or B but no C or H leaves no faster than its vapour pressure in that functional allows (where it isn't also a reactant, and the calculated solids and 100 Pa of O2 can make it up; RPBE's is often many powers of ten above the others', and can give false etching), and the face keeps its structure. In a cycle, residues stay on top and block the face, and a solid that their chemical potentials favour is only noted. The precursor was also run by itself, on the steps that all its cycles on this face share, and once more with its metal's carbides, nitrides, oxides and phosphides free to grow and one atomic layer of the film within reach. Any carbon of its own can also become graphite, with no barrier, in a third such run, and in no other. In those three its own O, and its N except on a nitride, are crowded as its other fragments are. No other solid has a surface of its own, so the model can miss the growth of an oxide that ends a real window. The cycles ended sooner only where they repeated exactly, or were very slow to integrate. Any others are marked as still changing if their deposit varied by over 5% plus 0.005 atoms a nm² in the last 30, unless they swing. A swing's mean can depend on the time steps. The metal and each calculated compound of the film's two elements can grow, with no barrier to nucleation or to mixing, though a bare metal atom reaches a compound only through its pure solid, and one atomic layer of the earlier film can react in each cycle, or in the whole of a reactant's run by itself. Many windows rest on that depth. Bare foreign adatoms that are under 1e-20 a site name no solid, unless the face also holds islands of them, or bare carbon chains.", "crowding": "A fragment's binding weakens as in DFT's layers of it, or of one with the same two or more atoms other than H, and steeply beyond the densest, which a small cell can make too sharp for a large ligand. Any other, and NH3, is raised by the layer's spreading pressure times its van der Waals footprint, and if it's volatile by at most its binding. Any attraction in DFT's layers is left out, unless single atoms gather into islands. A gas with a calculated vapour pressure counts as volatile above 1e-4 Pa, a sharp switch that can itself start or stop the growth. Only this cycle's own layers lend their curves, so another cycle on this face may crowd the same fragment differently. A molecule that may lie on top of the layer takes almost no room, so one that evaporates slowly can pile up past a layer. A metal complex's saddle is raised as its reactants are, and any other by the mean of its two sides. There are no hydrogen bonds between unlike species, so NH3 and H2O are hindered too much. In 5678 of our rev-vdW-DF2 calculations of a fragment or a saddle in a layer of another, made after this rule was chosen, the mean rise was 0.52 eV, and 0.80 eV by this rule, whose mean error was 0.50 eV (77% of the rises' mean size). 40% of those layers were of O, CO, Cl or F, and 75% on pure metals. A full layer can jam, since a step's products need their whole size in it, which can give a false lack of growth. Growth can be very sensitive to those sizes: making one residue 7% smaller cut one cycle's a hundredfold, and giving fragments that differ only in H their own sizes, in place of one, moved some onsets by over 200 K, in several functionals alike. The model also assumes that H crowds only H, that bare metal atoms crowd only each other, that a co-reactant's own O, N, halogen, Si, B, Al or Zn species crowd only each other (but for O beside a halide or oxide precursor), and that all the rest crowd each other. In DFT's layers those groups do crowd each other. The assumption stands in for a real layer's defects and for reactions on top of it, so the groups' amounts can add up to more than a real face holds. One further run has a single group. Where a layer was calculated in two cells, and its lone fragment binds more strongly in the wider one than in the narrower, that gain is left out, as is any smaller repulsion."}, "checks_against_measurements": ["This model missed our pass mark against published processes (70% of each outcome right, and temperatures within 50 K, better than guessing their median and 75% in order). So did an earlier version, whose cases guided its changes. It ran at its own doses, on flat faces, and is fitted to no case, but wasn't built blind to any. Growth counted, self-limited or not, at any temperature that the paper tried, unless one foreign solid stayed favoured. The figures are rev-vdW-DF2's. Its new cases are too few for a pass. Of 6 processes that grew the metal, it grew it in 3, but all of those are just old cases with one more dose. In 6 that grew an oxide or a nitride, it grew no metal, but nothing else either. For 7 precursors, its temperatures of decomposition were a mean 219 K from the published ones (42% of the absolute temperature; +162 K with its sign), or 120 K (23%; +40 K) if their carbon can become graphite, against 85 K for guessing their median. Many of the published ones are only upper bounds, and one is disputed. On the old cases, which are no test of the changes, it grew the metal in 19 of the 24 that did (RPBE in 4, and rev-vdW-DF2 in 2 if every adsorbate crowds every other), and wrongly in 3 of the 11 that didn't. It was off by 78 K (16%; +58 K) in 18 lowest reported temperatures of growth, against 47 K for guessing, and by 267 K (50%; +255 K) in 8 of decomposition, or 126 K (24%; +37 K) with graphite, against 86 K. Temperatures outside 50 to 650 °C count as those ends, and without graphite 9 of the 15 precursors didn't decompose below 650 °C. Most of the processes that grew the metal burn the ligands of Ru, Rh or Ir, and none confirms the model's growth from a chloride, or of a silicide or an aluminide.", "The model also missed our pass mark on published processes for Co, Cu, Ni, Pt, W and four nitrides, with no silicide or aluminide among them. They were listed beforehand, but the model was then changed after runs on closely related cycles, and a few weren't calculated. In rev-vdW-DF2 it grew the metal in 13 of 15 that did (7 if every adsorbate crowds every other, and 4 in RPBE), though two of those were only a Cu precursor's own decomposition. The count stayed at 13 until more of nitrogen's steps were added, which made it 14, but that came after these results had been seen, so the gain is no test. It grew the metal in just 2 of 12 more that had been set aside as poorer tests. It grew a conducting nitride in 2 of 10 that did, and only from 450 °C. Of 28 that gave an oxide, another nitride or nothing, it wrongly grew the conductor in 11 (4 with that crowding), and nothing in 14. With O₂ or O₃ as the only co-reactant, all 12 processes of Co, Cu, Ni and W really gave oxides, but it gave the metal in 7. It was off by a mean 122 K (23% of the absolute temperature; +89 K with its sign) in 11 lowest reported temperatures of growth, most of all on the nitrides, against 79 K for guessing their median. In 11 temperatures of decomposition, many only bounds and none on Cu or Ni, it was off by 264 K (51%; +264 K), or 135 K (26%; +84 K) with graphite, against 66 K. Those figures count as 650 °C the 2 that didn't grow below that, and the 7 that didn't decompose (1 with graphite).", "Against the tabulated enthalpies of 26 whole reactions of 12 precursors (halides, carbonyls and RuO₄), for each molecule of precursor, the mean absolute error was 1.57 eV (47% of the mean size) in rev-vdW-DF2, 1.59 (47%) in r²SCAN+rVV10, 1.94 (57%) in optB88-vdW and 1.76 (52%) in RPBE. Every one was too far uphill in every method, so the methods' spread doesn't show this error. VASP repeated three of them in all but RPBE, and was a further 0.05 to 0.36 eV uphill (2% to 13% of the error). In rev-vdW-DF2, 93 differences between them of over 0.3 eV (5.1 on average) were 15% off, and 95% had the right sign. So rev-vdW-DF2 missed our pass mark (0.5 eV and 15%). For 3 that burn two precursors' ligands, the mean absolute error was 5.53 eV (8.9% of the mean size) in rev-vdW-DF2, 4.46 (7.1%) in r²SCAN+rVV10, 5.67 (9.1%) in optB88-vdW and 4.88 (7.8%) in RPBE. So rev-vdW-DF2 missed our pass mark (the same).", "Against 15 barriers of small molecules on Ru, Rh, Ir and NiAl, derived from measurements (three are those of functionals that match molecular beams, one of them RPBE), the mean absolute error was 0.41 eV (46% of the mean size) in rev-vdW-DF2, 0.50 (55%) in r²SCAN+rVV10, 0.35 (39%) in optB88-vdW and 0.16 (18%) in RPBE. On average rev-vdW-DF2 put the 7 from the gas 0.56 eV (77%) too low, the 5 splittings on the surface 0.29 eV (31%) too low and the 3 recombinations 0.28 eV (22%) too high. In rev-vdW-DF2, 29 differences between them of over 0.2 eV (0.87 on average) were 58% off, and 86% had the right sign. So rev-vdW-DF2 missed our pass mark (0.2 eV and 25%, with differences under 50% off and 85% right in sign). RPBE met it. Trends between faces are barely tested. No measured case had a halogen, a precursor or a large ligand, or was on Mo or a silicide.", "Against 9 binding energies of H, O and small molecules on Ru, Rh and Ir, derived from measurements, the mean absolute error was 0.33 eV (29% of the mean size) in rev-vdW-DF2, 0.49 (43%) in r²SCAN+rVV10, 0.33 (29%) in optB88-vdW and 0.29 (25%) in RPBE. In rev-vdW-DF2, all of them were too strong. RPBE's error is mostly that of NH₃ and two alkanes, which it binds too weakly or not at all. In rev-vdW-DF2, 7 differences between them of over 0.2 eV (0.61 on average) were 25% off, and 100% had the right sign. So rev-vdW-DF2 missed our pass mark (0.2 eV and 25%, with differences under 50% off and 85% right in sign). Trends between faces are barely tested. No measured case had a halogen, a precursor or a large ligand, or was on Mo or a compound."], "this_network": {"fragments": 80, "steps": {"with a saddle": 107, "with no saddle on their lowest proposed path": 1, "with an estimated top": 1}, "layers": 16}, "how_steps_are_given": "Each functional's list is the reaction energy and the barrier (electronic, in eV), and log10 of the rate constant per second at 200, 300 and 400 °C. All are for the bare face, and count from reactants that lie apart, so crowding changes them. A rate is the constant times each reactant's coverage, and a landing's is for one site at its dose's pressure. The bonds and the prefactor are rev-vdW-DF2's, and the prefactor goes with the electronic barrier at 300 °C. The lists of fastest steps rank only scissions, chosen transfers and desorption, and not additions or most other reverse steps, which may be faster.", "cycle": {"simulation": "rev-vdW-DF2's at 400 °C", "outcome": "growth, off the film's composition, with solid C favoured; the co-reactant by itself, from the clean face, goes on depositing its own metal", "its last cycle's balance for each Cu atom, to two figures, without traces but with side reactions, which an endless supply of gas can make huge": "0.99 Cu(P(CH3)3)(acac)(g) + 1.4 Al(C2H5)3(g) → 0.11 Cu9Al4(s) + 0.94 Al(C2H5)2(acac)(g) + 0.99 P(CH3)3(g) + 2.2 C2H4(g) + 0.088 C2H6(g) + 1.1 H2(g)", "route": "One closed route along that cycle's net flows, for one unit of Cu9Al4. Others run beside it, so its net reaction needn't be the balance.", "net": {"reaction": "9 Cu(P(CH3)3)(acac)(g) + 13 Al(C2H5)3(g) → Cu9Al4(s) + 9 Al(C2H5)2(acac)(g) + 9 P(CH3)3(g) + 21 C2H4(g) + 21/2 H2(g)", "electronic energy, and free energy at 200, 300 and 400 °C with each gas at 1 bar, in eV": {"rev-vdW-DF2": [-5.41, -23.95, -27.16, -30.33], "r²SCAN+rVV10": [-4.84, -23.38, -26.59, -29.77], "optB88-vdW": [-5.4, -23.94, -27.15, -30.32], "RPBE": [-4.29, -22.83, -26.04, -29.21]}, "agreement": "The functionals agree on the sign at 300 °C, where they differ by up to 1.12 eV, or 4% of its mean size.", "by_other_methods": {"about": "Enthalpy at 298 K, partly from measurement. The gases and the solid's free atoms are in each method, in Gaussians, with rev-vdW-DF2's vibrations. The atoms condense by their elements' measured enthalpies of sublimation (CRC Handbook, 2000), and a compound forms from its elements in rev-vdW-DF2. It has no spin–orbit coupling, whose lowering of a heavy atom would put deposition further downhill. No rate or simulation uses it. Against the tabulated enthalpies of 12 reductions of gaseous halides and oxides by H₂, the mean absolute error was 0.46 eV (20% of the mean size) in ωB97M-V, 0.55 (23%) in ωB97M(2) and 0.35 (15%) in CCSD(T). So ωB97M-V missed our pass mark (0.5 eV and 15%). On the 26 reactions by which the slabs' methods were checked, the mean absolute error was 0.72 eV (21% of the mean size) in ωB97M-V, 0.85 (25%) in ωB97M(2) and 0.32 (9.4%) in CCSD(T). On the 3 that burn ligands, the mean absolute error was 1.68 eV (2.7% of the mean size) in ωB97M-V, 1.68 (2.7%) in ωB97M(2) and 0.32 (2.1%) in CCSD(T) (on the 1 that gave a value). No scored case had Rh or Ir.", "enthalpy_at_25_°C_eV": {"CCSD(T)": -6.08, "ωB97M-V": -7.16, "ωB97M(2)": -3.71}}}, "doses": [{"dose": "Cu(P(CH3)3)(acac)", "sum": "9/4 Cu9Al4(s) + 9 Cu(P(CH3)3)(acac)(g) → 9 Al(acac)* + 117/4 Cu* + 9 P(CH3)3(g)", "steps": [{"step": "Cu(P(CH3)3)(acac)(g) → Cu(P(CH3)3)(acac)*", "times": "9", "rev-vdW-DF2": [-3.27, 0.0, 3.7, 3.7, 3.6], "r²SCAN+rVV10": [-3.6, 0.0, 3.7, 3.7, 3.6], "optB88-vdW": [-3.49, 0.0, 3.7, 3.7, 3.6], "RPBE": [-1.33, 0.0, 3.7, 3.7, 3.6]}, {"step": "Cu(P(CH3)3)(acac)* → Cu(P(CH3)3)* + acac*", "times": "9", "rev-vdW-DF2": [-0.61, 0.29, 9.2, 9.8, 10.2], "r²SCAN+rVV10": [-0.53, 0.43, 7.8, 8.6, 9.2], "optB88-vdW": [-0.61, 0.24, 9.7, 10.2, 10.6], "RPBE": [-0.96, 0.07, 11.5, 11.7, 11.8], "bonds_at_the_saddle": "Cu–O 3.00 Å", "log10_prefactor": 12.3}, {"step": "Cu(P(CH3)3)* → Cu* + P(CH3)3*", "times": "9", "rev-vdW-DF2": [0.34, 0.83, 3.8, 5.4, 6.4], "r²SCAN+rVV10": [0.5, 0.99, 2.1, 4.0, 5.2], "optB88-vdW": [0.28, 0.77, 4.4, 5.8, 6.8], "RPBE": [0.43, 0.99, 2.1, 3.9, 5.2], "bonds_at_the_saddle": "Cu–P 3.75 Å", "log10_prefactor": 12.6}, {"step": "P(CH3)3* → P(CH3)3(g)", "times": "9", "rev-vdW-DF2": [1.37, 1.37, 2.6, 5.0, 6.5], "r²SCAN+rVV10": [1.52, 1.52, 1.0, 3.6, 5.4], "optB88-vdW": [1.42, 1.42, 2.0, 4.5, 6.1], "RPBE": [0.62, 0.62, 10.6, 11.5, 12.1], "log10_prefactor": 17.0}, {"step": "1/4 Cu9Al4(s) → 9/4 Cu(s) + Al*", "times": "9", "reaction_energy_eV": {"rev-vdW-DF2": 0.84, "r²SCAN+rVV10": 1.13, "optB88-vdW": 0.69, "RPBE": 0.91}}, {"step": "Al* + acac* → Al(acac)*", "times": "9", "note": "Its top is the highest of several saddles.", "rev-vdW-DF2": [-0.51, 0.72, 4.9, 6.2, 7.2], "r²SCAN+rVV10": [-0.54, 0.8, 4.0, 5.5, 6.5], "optB88-vdW": [-0.51, 0.75, 4.5, 5.9, 6.9], "RPBE": [0.03, 0.57, 6.5, 7.5, 8.3], "bonds_at_the_saddle": "Al–O 1.79 Å", "log10_prefactor": 12.5}, {"step": "Cu(s) → Cu*", "times": "81/4", "reaction_energy_eV": {"rev-vdW-DF2": 0.56, "r²SCAN+rVV10": 0.84, "optB88-vdW": 0.5, "RPBE": 0.47}}]}, {"dose": "Al(C2H5)3", "sum": "13 Al(C2H5)3(g) + 9 Al(acac)* + 117/4 Cu* → 13/4 Cu9Al4(s) + 9 Al(C2H5)2(acac)(g) + 21 C2H4(g) + 21/2 H2(g)", "steps": [{"step": "Al(C2H5)3(g) → Al(C2H5)3*", "times": "13", "rev-vdW-DF2": [-1.5, 0.0, 4.9, 4.8, 4.8], "r²SCAN+rVV10": [-1.74, 0.0, 4.9, 4.8, 4.8], "optB88-vdW": [-1.55, 0.0, 4.9, 4.8, 4.8], "RPBE": [-0.22, 0.0, 1.0, 0.8, 0.6]}, {"step": "Al(C2H5)3* → Al(C2H5)2* + C2H5*", "times": "13", "rev-vdW-DF2": [-0.4, 0.02, 11.9, 11.9, 12.0], "r²SCAN+rVV10": [-0.27, 0.05, 11.6, 11.7, 11.8], "optB88-vdW": [-0.42, 0.02, 11.9, 12.0, 12.0], "RPBE": [-0.47, 0.0, 12.3, 12.3, 12.3], "bonds_at_the_saddle": "Al–C 2.71 Å", "log10_prefactor": 12.2}, {"step": "Al(C2H5)2* → Al(C2H5)* + C2H5*", "times": "13", "rev-vdW-DF2": [-0.25, 0.32, 9.6, 10.2, 10.6], "r²SCAN+rVV10": [-0.01, 0.45, 8.2, 9.1, 9.6], "optB88-vdW": [-0.35, 0.26, 10.2, 10.7, 11.0], "RPBE": [-0.43, 0.31, 9.7, 10.3, 10.7], "bonds_at_the_saddle": "Al–C 3.46 Å", "log10_prefactor": 13.0}, {"step": "Al(C2H5)* → Al* + C2H5*", "times": "13", "rev-vdW-DF2": [-0.22, 0.32, 8.7, 9.3, 9.7], "r²SCAN+rVV10": [-0.18, 0.36, 8.3, 8.9, 9.4], "optB88-vdW": [-0.24, 0.32, 8.8, 9.3, 9.7], "RPBE": [0.0, 0.64, 5.4, 6.5, 7.3], "bonds_at_the_saddle": "Al–C 3.22 Å", "log10_prefactor": 12.1}, {"step": "Al(acac)* + C2H5* → Al(C2H5)(acac)*", "times": "9", "rev-vdW-DF2": [-0.47, 1.22, 0.9, 3.3, 4.9], "r²SCAN+rVV10": [-0.7, 1.08, 2.4, 4.5, 5.9], "optB88-vdW": [-0.47, 1.29, 0.2, 2.6, 4.4], "RPBE": [-0.63, 0.67, 6.8, 8.1, 9.0], "bonds_at_the_saddle": "Al–C 3.35 Å", "log10_prefactor": 14.0}, {"step": "Al(C2H5)(acac)* + C2H5* → Al(C2H5)2(acac)*", "times": "9", "rev-vdW-DF2": [0.6, 1.12, -0.8, 1.3, 2.8], "r²SCAN+rVV10": [0.58, 1.0, 0.5, 2.4, 3.7], "optB88-vdW": [0.6, 1.2, -1.6, 0.6, 2.2], "RPBE": [0.7, 1.46, -4.4, -1.7, 0.2], "bonds_at_the_saddle": "Al–C 2.14 Å", "log10_prefactor": 11.1}, {"step": "Al(C2H5)2(acac)* → Al(C2H5)2(acac)(g)", "times": "9", "rev-vdW-DF2": [2.28, 2.28, -3.3, 0.9, 3.8], "r²SCAN+rVV10": [2.44, 2.44, -5.0, -0.5, 2.6], "optB88-vdW": [2.52, 2.52, -5.8, -1.2, 2.0], "RPBE": [0.29, 0.29, 13.0, 13.1, 13.1], "log10_prefactor": 21.0}, {"step": "C2H5* → C2H4* + H*", "times": "21", "rev-vdW-DF2": [0.14, 1.32, -0.4, 1.8, 3.3], "r²SCAN+rVV10": [0.28, 1.39, -1.2, 1.1, 2.7], "optB88-vdW": [0.04, 1.36, -0.9, 1.4, 3.0], "RPBE": [0.29, 1.49, -2.2, 0.2, 2.0], "bonds_at_the_saddle": "C–H 1.64 Å", "log10_prefactor": 13.3}, {"step": "C2H4* → C2H4(g)", "times": "21", "rev-vdW-DF2": [1.38, 1.38, 2.6, 5.0, 6.7], "r²SCAN+rVV10": [1.38, 1.38, 2.6, 5.1, 6.8], "optB88-vdW": [1.48, 1.48, 1.5, 4.2, 6.0], "RPBE": [0.81, 0.81, 8.6, 10.0, 11.0], "log10_prefactor": 17.2}, {"step": "2 H* → H2*", "times": "21/2", "rev-vdW-DF2": [0.36, 0.85, 4.6, 6.1, 7.2], "r²SCAN+rVV10": [0.34, 0.98, 3.3, 5.0, 6.2], "optB88-vdW": [0.46, 0.93, 3.8, 5.4, 6.6], "RPBE": [0.26, 0.89, 4.3, 5.8, 6.9], "bonds_at_the_saddle": "H–H 0.97 Å", "log10_prefactor": 13.6}, {"step": "H2* → H2(g)", "times": "21/2", "rev-vdW-DF2": [0.05, 0.05, 12.0, 12.0, 11.9], "r²SCAN+rVV10": [0.05, 0.05, 12.1, 12.0, 11.9], "optB88-vdW": [0.06, 0.06, 11.9, 11.9, 11.8], "RPBE": [-0.01, 0.0, 12.7, 12.5, 12.4], "log10_prefactor": 12.4}, {"step": "Cu* → Cu(s)", "times": "117/4", "reaction_energy_eV": {"rev-vdW-DF2": -0.56, "r²SCAN+rVV10": -0.84, "optB88-vdW": -0.5, "RPBE": -0.47}}, {"step": "3 Cu(s) + Al* → Cu3Al(s)", "times": "39/4", "reaction_energy_eV": {"rev-vdW-DF2": -0.91, "r²SCAN+rVV10": -1.19, "optB88-vdW": -0.76, "RPBE": -0.98}}, {"step": "3 Cu3Al(s) + Al* → Cu9Al4(s)", "times": "13/4", "reaction_energy_eV": {"rev-vdW-DF2": -0.64, "r²SCAN+rVV10": -0.93, "optB88-vdW": -0.5, "RPBE": -0.7}}]}]}, "competing_reactions": {"fastest_steps_of_each_reactant_and_ligand": {"Cu(P(CH3)3)(acac)*": [{"step": "Cu(P(CH3)3)(acac)* → Cu(P(CH3)3)* + acac*", "values": "as above"}, {"step": "Cu(P(CH3)3)(acac)* → Cu(CH3C(O)CHC(CH2)O)(P(CH3)3)* + H*", "rev-vdW-DF2": [-0.7, 0.63, 6.4, 7.3, 8.0], "r²SCAN+rVV10": [-0.66, 0.73, 5.3, 6.4, 7.2], "optB88-vdW": [-0.79, 0.57, 7.0, 7.8, 8.4], "RPBE": [-0.48, 0.76, 5.0, 6.2, 7.0], "bonds_at_the_saddle": "C–H 1.60 Å", "log10_prefactor": 12.8}, {"step": "Cu(P(CH3)3)(acac)* → Cu(acac)* + P(CH3)3*", "rev-vdW-DF2": [-0.35, 0.76, 4.5, 5.9, 6.9], "r²SCAN+rVV10": [-0.25, 0.8, 4.2, 5.6, 6.6], "optB88-vdW": [-0.4, 0.76, 4.6, 6.0, 6.9], "RPBE": [-0.18, 0.85, 3.6, 5.2, 6.2], "bonds_at_the_saddle": "Cu–P 3.60 Å", "log10_prefactor": 12.6}, {"step": "Cu(P(CH3)3)(acac)* → Cu(P(CH3)3)(acac)(g)", "rev-vdW-DF2": [3.27, 3.27, -15.6, -9.6, -5.5], "r²SCAN+rVV10": [3.6, 3.6, -19.1, -12.6, -8.0], "optB88-vdW": [3.49, 3.49, -17.9, -11.5, -7.1], "RPBE": [1.33, 1.33, 5.1, 7.4, 9.1], "log10_prefactor": 19.1}], "Al(C2H5)3*": [{"step": "Al(C2H5)3* → Al(C2H5)2* + C2H5*", "values": "as above"}, {"step": "Al(C2H5)3* → Al(C2H5)3(g)", "rev-vdW-DF2": [1.5, 1.5, 3.3, 5.9, 7.7], "r²SCAN+rVV10": [1.74, 1.74, 0.7, 3.8, 5.9], "optB88-vdW": [1.55, 1.55, 2.7, 5.4, 7.3], "RPBE": [0.22, 0.22, 13.0, 13.1, 13.1], "log10_prefactor": 19.1}], "acac*": [{"step": "acac* → CH3CCHC(CH3)O* + O*", "rev-vdW-DF2": [-0.55, 0.29, 8.9, 9.3, 9.7], "r²SCAN+rVV10": [-0.32, 0.53, 6.4, 7.3, 7.9], "optB88-vdW": [-0.67, 0.15, 10.4, 10.6, 10.7], "RPBE": [-0.16, 0.64, 5.2, 6.2, 7.0], "bonds_at_the_saddle": "C–O 1.98 Å", "log10_prefactor": 11.9}, {"step": "acac* → CH3C(CH)O* + CH3CO*", "rev-vdW-DF2": [0.01, 0.48, 7.0, 7.8, 8.3], "r²SCAN+rVV10": [0.18, 0.67, 5.0, 6.1, 6.9], "optB88-vdW": [-0.09, 0.38, 8.1, 8.6, 9.1], "RPBE": [0.03, 0.72, 4.4, 5.7, 6.5], "bonds_at_the_saddle": "C–C 2.10 Å", "log10_prefactor": 12.0}, {"step": "acac* → CH3C(O)CHC(CH2)O* + H*", "rev-vdW-DF2": [-0.42, 0.75, 5.1, 6.1, 6.9], "r²SCAN+rVV10": [-0.36, 0.93, 3.2, 4.6, 5.6], "optB88-vdW": [-0.51, 0.71, 5.5, 6.5, 7.2], "RPBE": [-0.21, 1.14, 0.9, 2.7, 4.0], "bonds_at_the_saddle": "C–H 1.64 Å", "log10_prefactor": 12.8}], "P(CH3)3*": [{"step": "P(CH3)3* → P(CH3)3(g)", "values": "as above"}, {"step": "P(CH3)3* → P(CH3)2* + CH3*", "rev-vdW-DF2": [-0.59, 1.73, -4.1, -1.0, 1.2], "r²SCAN+rVV10": [-0.48, 1.98, -6.8, -3.2, -0.7], "optB88-vdW": [-0.68, 1.69, -3.8, -0.7, 1.4], "RPBE": [-0.58, 1.86, -5.6, -2.2, 0.2], "bonds_at_the_saddle": "C–P 2.41 Å", "log10_prefactor": 14.2}], "C2H5*": [{"step": "C2H5* → C2H4* + H*", "values": "as above"}, {"step": "C2H5* → CH3CH* + H*", "rev-vdW-DF2": [0.54, 1.71, -4.1, -1.2, 0.8], "r²SCAN+rVV10": [0.73, 1.84, -5.5, -2.4, -0.1], "optB88-vdW": [0.44, 1.75, -4.5, -1.5, 0.6], "RPBE": [0.64, 1.8, -5.0, -1.9, 0.2], "bonds_at_the_saddle": "C–H 1.65 Å", "log10_prefactor": 13.8}, {"step": "C2H5* → CH2* + CH3*", "rev-vdW-DF2": [0.05, 2.33, -11.1, -6.8, -3.9], "r²SCAN+rVV10": [0.14, 2.35, -11.4, -7.1, -4.1], "optB88-vdW": [-0.07, 2.36, -11.5, -7.2, -4.1], "RPBE": [0.08, 2.41, -12.0, -7.6, -4.5], "bonds_at_the_saddle": "C–C 2.25 Å", "log10_prefactor": 13.6}]}, "the_precursor_alone": {"about": "One dose and purge of the precursor on the clean face at 400 °C, in rev-vdW-DF2's simulation.", "gases_given_off_less_taken_up_per_nm2": {"Cu(P(CH3)3)(acac)(g)": -7.1, "P(CH3)3(g)": 7.1, "H2(g)": 3.1, "CH2CHCHCCH2(g)": 2.5, "CH3CHO(g)": 1.6, "CH3C(O)CHCCH2(g)": 0.53, "CH3CCH(g)": 0.48}, "left_on_each_nm2": {"O*": 8.2, "Cu*": 1.9, "Al(acac)*": 1.9, "CHCC*": 1.2}, "one_of_its_routes": "13/5 CuAl(s) + Cu(P(CH3)3)(acac)(g) → 2/5 Cu9Al4(s) + Al(acac)* + P(CH3)3(g)", "steps": [{"step": "Cu(P(CH3)3)(acac)(g) → Cu(P(CH3)3)(acac)*", "values": "as above"}, {"step": "Cu(P(CH3)3)(acac)* → Cu(P(CH3)3)* + acac*", "values": "as above"}, {"step": "Cu(P(CH3)3)* → Cu* + P(CH3)3*", "values": "as above"}, {"step": "P(CH3)3* → P(CH3)3(g)", "values": "as above"}, {"step": "Cu* → Cu(s)", "values": "as above"}, {"step": "9/5 CuAl(s) → 1/5 Cu9Al4(s) + Al*", "times": "13/9", "reaction_energy_eV": {"rev-vdW-DF2": 0.4, "r²SCAN+rVV10": 0.63, "optB88-vdW": 0.31, "RPBE": 0.45}}, {"step": "Al* + acac* → Al(acac)*", "values": "as above"}, {"step": "9/4 Cu(s) + Al* → 1/4 Cu9Al4(s)", "times": "4/9", "reaction_energy_eV": {"rev-vdW-DF2": -0.84, "r²SCAN+rVV10": -1.13, "optB88-vdW": -0.69, "RPBE": -0.91}}]}, "by_thermodynamics": {"about": "Each reactant's most favourable overall reaction by itself or with the film, whatever its rate, among the calculated solids and this network's gases, by rev-vdW-DF2's free energy at 300 °C.", "Cu(P(CH3)3)(acac)": {"reaction": "73/5 CuAl(s) + Cu(P(CH3)3)(acac)(g) → 26/15 Cu9Al4(s) + 2/3 Al2O3(s) + 4/3 Al4C3(s) + AlP(s) + 4 CH4(g)", "electronic energy, and free energy at 200, 300 and 400 °C with each gas at 1 bar, in eV": {"rev-vdW-DF2": [-10.43, -11.94, -12.18, -12.42], "r²SCAN+rVV10": [-11.51, -13.02, -13.25, -13.5], "optB88-vdW": [-11.42, -12.92, -13.16, -13.41], "RPBE": [-7.88, -9.38, -9.62, -9.86]}, "agreement": "The functionals agree on the sign at 300 °C, where they differ by up to 3.63 eV, or 30% of its mean size."}, "Al(C2H5)3": {"reaction": "18/5 CuAl(s) + Al(C2H5)3(g) → 2/5 Cu9Al4(s) + 3/4 Al4C3(s) + 15/4 CH4(g)", "electronic energy, and free energy at 200, 300 and 400 °C with each gas at 1 bar, in eV": {"rev-vdW-DF2": [-2.62, -4.14, -4.41, -4.67], "r²SCAN+rVV10": [-2.96, -4.48, -4.74, -5.01], "optB88-vdW": [-2.78, -4.3, -4.57, -4.83], "RPBE": [-2.06, -3.58, -3.85, -4.11]}, "agreement": "The functionals agree on the sign at 300 °C, where they differ by up to 0.89 eV, or 20% of its mean size."}}, "decomposition_in_the_gas": {"method": "Single points in Gaussian bases in our DFT code, on PBE0-D3(BJ) structures, for the single steps that a search with the learned potential OrbMol-v2 found likeliest. Saddles have transition-state theory's rates, and bonds that break without one a ceiling, from rejoining at every collision. The rates are for 10 Pa of the vapour in 100 Pa of N2, and are forward ones alone, so less is lost where the products rejoin. Surfaces, chains and routes of several steps aren't counted, and can be far faster. Against 5 measured rates of silanes' and aluminium alkyls' eliminations at high pressure, the rates were off by a mean factor of 18.1 in ωB97M-V, 19.8 in PBE0-D3(BJ) and 86.0 in r²SCAN-D4. As free-energy barriers, in ωB97M-V, 8 differences between them of over 0.2 eV (0.68 on average) were 29% off, and 100% had the right sign. So ωB97M-V missed our pass mark (tenfold, with differences under 50% off and 85% right in sign). No transition metal's rate was checked, nor the slowing at low pressure. These rates aren't in the simulation.", "Cu(P(CH3)3)(acac)": {"fastest_at_400_°C": "Cu(P(CH3)3)(acac) → Cu(acac) + P(CH3)3", "log10 of a ceiling on the calculated channels' forward rate per second at 200, 300 and 400 °C": {"ωB97M-V": [-0.7, 2.6, 4.8], "PBE0-D3(BJ)": [-2.0, 1.4, 3.9], "r²SCAN-D4": [-4.5, -0.6, 2.1], "ωB97M(2)": [-3.0, 0.6, 3.1], "CCSD(T)": [-1.6, 1.8, 4.1]}}, "Al(C2H5)3": {"fastest_at_400_°C": "Al(C2H5)3 → AlH(C2H5)2 + C2H4", "log10 of the calculated channels' forward rate per second at 200, 300 and 400 °C": {"ωB97M-V": [-1.5, 1.0, 2.8], "PBE0-D3(BJ)": [-0.8, 1.6, 3.3], "r²SCAN-D4": [0.5, 2.6, 4.2], "ωB97M(2)": [-2.0, 0.6, 2.4], "CCSD(T)": [-1.8, 0.8, 2.6]}}}}, "simulated_growth": {"about": "Simulated every 25 °C. Growth is the metal's atoms a nm² in the last cycle, and counts from 0.15. It's unlimited, as in chemical vapour deposition, if it's over 30 or if a dose of the precursor by itself still deposits over a quarter as much after 200 to 1,900 s of it, on the shared steps, which lack any traps or routes that this cycle's add. That deposit may then still be changing, by tenfold or more. What one reactant deposits otherwise is named at about that share, and etching is a net loss of the metal. Such rates assume an endless supply of gas. Self-limited growth needn't be saturated, since the cycle may clear the residues that stop a reactant by itself. A window is where growth is self-limited, the metal's share of the deposit is within 9 at.% of the film's, the precursor doesn't go on depositing with its residues, and no foreign solid is named. One is named only if it's favoured at the end of every dose (in unlimited growth, of the precursor's), among the elements and the incomplete set of compounds, nearly all binary, that were calculated. The face also has to hold over one atom a nm² of each of its foreign elements, even if only in whole ligands, so a solid may be favoured within a window too. Of several, the one that gains most for each of its atoms is named, though another may be more stable. All four functionals put every checked deposition from a halide, a carbonyl or RuO4 too far uphill, by about half of its enthalpy's mean size, so a lack of growth, or etching, may be false even where they agree.", "doubt": "Any metal from the precursor by itself grows at this compound face's rates, though it would soon cover the face, so such growth may be false. The precursor's carbon has no sink in the model's main runs, so any that stays shuts the face, and limits the growth by assumption. A lack of deposition by the precursor alone, or a window's upper end, is therefore no sign that it's stable. In the other limit, if its carbon can also become graphite with no barrier, which may be too easy, the precursor alone still stops up to 650 °C in rev-vdW-DF2. Other residues, or fragments that don't reach bare C, can still shut the face, so that is no sign of stability either. Near or below the simulated amounts of O*, DFT's layers rebuild the face or react, so their saturation is unsure, and a real face may go on reacting.", "rev-vdW-DF2": {"outcomes": {"50 to 125 °C": "no growth of CuAl, with solid Al2O3 favoured", "150 to 200 °C": "no growth of CuAl, with solid Al2O3 favoured; the co-reactant by itself, from the clean face, goes on depositing its own metal", "225 to 375 °C": "no growth of CuAl, with solid C favoured; the co-reactant by itself, from the clean face, goes on depositing its own metal", "400 °C": "growth, off the film's composition, with solid C favoured; the co-reactant by itself, from the clean face, goes on depositing its own metal", "425 °C": "growth, off the film's composition, with solid Al2O3 favoured; the co-reactant by itself, from the clean face, goes on depositing its own metal", "450 °C": "no growth of CuAl, with solid Al2O3 favoured; the co-reactant by itself, from the clean face, goes on depositing its own metal", "475 °C": "growth, with solid Al2O3 favoured; the co-reactant by itself, from the clean face, goes on depositing its own metal", "500 to 525 °C": "growth, off the film's composition, with solid Al2O3 favoured; the co-reactant by itself, from the clean face, goes on depositing its own metal", "550 to 575 °C": "no growth of CuAl, with solid Al2O3 favoured; the co-reactant by itself, from the clean face, goes on depositing its own metal", "600 to 625 °C": "the cycles deposit an excess of the co-reactant's metal, with solid Al2O3 favoured; the co-reactant by itself, from the clean face, goes on depositing its own metal", "650 °C": "the cycles deposit an excess of the co-reactant's metal, off the film's composition, with solid C favoured; the co-reactant by itself, from the clean face, goes on depositing its own metal"}, "°C": [100, 150, 200, 250, 300, 350, 400], "Cu in a cycle": [0, 0, 0, 0, 0, 0.013, 0.17], "Al in a cycle": [-0.0054, 0, 0, 0, 0, 0.0058, 0.077], "Cu from the precursor alone, with no sink for its carbon": [0, 0, 0, 0, 0, 0, 0.0051], "Cu from the precursor alone, if its residues can form solids, and its carbon graphite, with no barrier": [0, 0, 0, 0, 0, 0, 0.0064], "atoms from Al(C2H5)3 alone, in one dose after a long exposure of the clean face": [0, 0.3, 6.9, 86, 800, 5200, 26000], "still_changing_in_the_last_cycle": "75 to 100 and 375 to 600 °C", "C left in broken ligands by its first dose": [11, 11, 10, 9.6, 4.0, 3.9, 3.6], "at_375_°C_where_the_cycles_give_no_growth": {"left_on_each_nm2": {"O*": 9.0, "Cu*": 1.3, "CHCC*": 0.8}, "most_limiting_step": "None was confirmed. Making C2H5* → C2H4* + H* ten times faster both ways raises the growth a few cycles later from 0.069 to 0.81, the most of 17 tried that pile up no residue, but that gain fades. Over the last 20 of 200 more cycles the mean growth is 0.0017 with that haste, and 0.04 without. No other step was followed so long."}}, "r²SCAN+rVV10": {"outcomes": {"50 to 150 °C": "no growth of CuAl, with solid Al2O3 favoured", "175 to 250 °C": "no growth of CuAl, with solid Al2O3 favoured; the co-reactant by itself, from the clean face, goes on depositing its own metal", "275 °C": "no growth of CuAl, with solid C favoured; the co-reactant by itself, from the clean face, goes on depositing its own metal", "300 to 625 °C": "no growth of CuAl, with solid Al2O3 favoured; the co-reactant by itself, from the clean face, goes on depositing its own metal", "650 °C": "the cycles deposit an excess of the co-reactant's metal, with solid Al2O3 favoured; the co-reactant by itself, from the clean face, goes on depositing its own metal"}, "°C": [100, 150, 200, 250, 300, 350, 400], "Cu in a cycle": [0, 0, 0, 0, 0, 0, 0.01], "Al in a cycle": [0, 0, 0, 0, 0, 0, 0], "Cu from the precursor alone, with no sink for its carbon": [0, 0, 0, 0, 0.0054, 0, 0], "Cu from the precursor alone, if its residues can form solids, and its carbon graphite, with no barrier": [0, 0, 0, 0, 0.0055, 0, 0], "atoms from Al(C2H5)3 alone, in one dose after a long exposure of the clean face": [0, 0.042, 1.4, 19, 190, 1400, 7600], "still_changing_in_the_last_cycle": "50, 250, 425 to 475 and 600 to 625 °C", "earlier_cycles_that_did_grow_where_the_last_doesn't,_if_ten_or_more": {"75 °C": 12}, "C left in broken ligands by its first dose": [3.7, 14, 13, 12, 11, 5.0, 3.4], "at_400_°C_where_the_cycles_give_no_growth": {"left_on_each_nm2": {"O*": 10, "Cu*": 0.19, "CHCC*": 0.087}, "most_limiting_step": "None was confirmed. Making C2H5* → C2H4* + H* ten times faster both ways raises the growth a few cycles later from 0.01 to 0.041, the most of 14 tried that pile up no residue, but that gain fades. Over the last 20 of 200 more cycles the mean growth is 0.00021 with that haste, and 0.0034 without. No other step was followed so long."}}, "optB88-vdW": {"outcomes": {"50 to 150 °C": "no growth of CuAl, with solid Al2O3 favoured", "175 to 200 °C": "no growth of CuAl, with solid Al2O3 favoured; the co-reactant by itself, from the clean face, goes on depositing its own metal", "225 to 400 °C": "no growth of CuAl, with solid C favoured; the co-reactant by itself, from the clean face, goes on depositing its own metal", "425 °C": "growth, off the film's composition, with solid C favoured; the co-reactant by itself, from the clean face, goes on depositing its own metal", "450 to 600 °C": "no growth of CuAl, with solid Al2O3 favoured; the co-reactant by itself, from the clean face, goes on depositing its own metal", "625 to 650 °C": "the cycles deposit an excess of the co-reactant's metal, with solid Al2O3 favoured; the co-reactant by itself, from the clean face, goes on depositing its own metal"}, "°C": [100, 150, 200, 250, 300, 350, 400], "Cu in a cycle": [0, 0, 0, 0, 0, 0, 0.079], "Al in a cycle": [0, 0, -0.0071, 0, 0, 0, 0.035], "Cu from the precursor alone, with no sink for its carbon": [0, 0, 0, 0, 0, 0, 0], "Cu from the precursor alone, if its residues can form solids, and its carbon graphite, with no barrier": [0, 0, 0, 0, 0, 0, 0], "atoms from Al(C2H5)3 alone, in one dose after a long exposure of the clean face": [0, 0.095, 2.9, 35, 340, 2400, 13000], "still_changing_in_the_last_cycle": "75, 125, 200 to 225 and 425 to 625 °C", "C left in broken ligands by its first dose": [11, 9.8, 9.7, 8.4, 4.6, 3.7, 3.6], "at_400_°C_where_the_cycles_give_no_growth": {"left_on_each_nm2": {"O*": 9.2, "Cu*": 3.6, "CHCC*": 0.7}, "most_limiting_step": "None was confirmed. Making C2H5* → C2H4* + H* ten times faster both ways raises the growth a few cycles later from 0.077 to 0.57, the most of 16 tried that pile up no residue, but that gain fades. Over the last 20 of 200 more cycles the mean growth is 0.0057 with that haste, and 0.036 without. No other step was followed so long."}}, "RPBE": {"outcomes": {"50 to 75 °C": "no growth of CuAl, with solid Al2O3 favoured", "100 °C": "no growth of CuAl, with solid C favoured", "125 to 200 °C": "no growth of CuAl, with solid Al2O3 favoured", "225 to 250 °C": "no growth of CuAl, with solid Al2O3 favoured; the co-reactant by itself, from the clean face, goes on depositing its own metal", "275 °C": "no growth of CuAl, with solid C favoured; the co-reactant by itself, from the clean face, goes on depositing its own metal", "300 to 375 °C": "no growth of CuAl, with solid Al2O3 favoured; the co-reactant by itself, from the clean face, goes on depositing its own metal", "400 to 450 °C": "no growth of CuAl, with solid C favoured; the co-reactant by itself, from the clean face, goes on depositing its own metal", "475 to 600 °C": "no growth of CuAl, with solid Al2O3 favoured; the co-reactant by itself, from the clean face, goes on depositing its own metal", "625 °C": "the cycles deposit an excess of the co-reactant's metal, with solid Al2O3 favoured; the co-reactant by itself, from the clean face, goes on depositing its own metal", "650 °C": "unlimited growth, off the film's composition, with solid Al2O3 favoured; the co-reactant by itself, from the clean face, goes on depositing its own metal"}, "°C": [100, 150, 200, 250, 300, 350, 400], "Cu in a cycle": [0, 0, 0, 0, 0, 0, 0], "Al in a cycle": [0, 0, 0, 0, 0, 0, 0], "Cu from the precursor alone, with no sink for its carbon": [0, 0, 0, 0, 0, 0, 0], "Cu from the precursor alone, if its residues can form solids, and its carbon graphite, with no barrier": [0, 0, 0, 0, 0, 0, 0], "atoms from Al(C2H5)3 alone, in one dose after a long exposure of the clean face": [0, 0, 0.043, 0.72, 5.8, 44, 76], "still_changing_in_the_last_cycle": "50 and 500 °C", "C left in broken ligands by its first dose": [5.4, 9.0, 8.8, 8.0, 7.1, 1.2, 1.9], "at_400_°C_where_the_cycles_give_no_growth": {"left_on_each_nm2": {"O*": 7.3, "Cu*": 1.2, "CHCC*": 0.6, "Al*": 0.42}, "most_limiting_step": "None was found within a few cycles, but making CHCC* → C2* + CH* ten times faster both ways helps later. Over the last 20 of 200 more cycles the mean growth is 0.0006 with that haste, and 0.00032 without. No other step was followed so long."}}, "rev-vdW-DF2, if every adsorbate crowds every other": {"50 to 175 °C": "no growth of CuAl, with solid Al2O3 favoured", "200 to 650 °C": "no growth of CuAl, with solid Al2O3 favoured; the co-reactant by itself, from the clean face, goes on depositing its own metal"}}, "one_simulated_cycle": {"about": "Cycle 100 of rev-vdW-DF2's simulation at 400 °C, on each nm². Only the largest amounts are given.", "doses": [{"dose": "Cu(P(CH3)3)(acac)", "gases_given_off_less_taken_up": {"Cu(P(CH3)3)(acac)(g)": -0.17, "P(CH3)3(g)": 0.17, "H2(g)": 0.0089, "CH3CHO(g)": 0.0059}, "left_after_its_purge": {"O*": 9.9, "Cu*": 1.4, "CHCC*": 0.34, "Al(acac)*": 0.16}, "change_in_solids": {"Cu9Al4(s)": -0.025, "CuAl(s)": -0.024}}, {"dose": "Al(C2H5)3", "gases_given_off_less_taken_up": {"C2H4(g)": 0.38, "Al(C2H5)3(g)": -0.24, "H2(g)": 0.17, "Al(C2H5)2(acac)(g)": 0.16, "C2H6(g)": 0.015}, "left_after_its_purge": {"O*": 9.9, "Cu*": 0.99, "CHCC*": 0.33, "Al*": 0.07}, "change_in_solids": {"Cu9Al4(s)": 0.044, "CuAl(s)": 0.025}}], "atoms_still_piling_up_in_each_cycle": {"O": 0.0072}}, "simulated_window_up_to_400_°C": {"rev-vdW-DF2": "none", "r²SCAN+rVV10": "none", "optB88-vdW": "none", "RPBE": "none", "agreement": "No functional has one.", "rev-vdW-DF2, if every adsorbate crowds every other": "none"}}